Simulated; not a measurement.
{"series": "Binding of H₂PO₄⁻, to give In(III) with n × phosphate, at a net charge of +3 − n", "what_changes": "the number of ligands, n", "about": "These values are gathered from the members' own records, and the series may have further members that aren't given here. A pair of members is compared in the methods that have both. The methods disagree on it if two put it in opposite orders, each by more than any stated margin, and it's otherwise too close to tell if one is within that margin. Signs are counted likewise. A percentage is null where the mean size is within the margin. Agreement between methods doesn't show that they're right.", "quantities": [{"quantity": "log₁₀ K of binding, with 12 outer waters", "methods_and_checks": ["Single points in def2-TZVPD and SMD water, with any CCSD(T) in a local approximation (DLPNO) and near its basis limit, on B3LYP-D4's structures and vibrations of the lowest forms that a learned potential proposed, at 25 °C. Any CCSD(T) has ωB97M-V's outer waters. All methods share their arrangements, which scatter by about 6 kJ/mol a solute, so small differences between members may be chance. Against 553 binding constants that were measured, or follow from measured constants, ωB97M-V's values with 12 outer waters were 2.5 powers of ten off on average (50% of their mean size), with a mean error of +1.8. The other methods' average misses were: PBE0-D3(BJ) 3.3, r²SCAN-D4 2.9, CCSD(T) 2.5 (on 131). Between like-charged cases that differ only in the ion or the ligand, the 2741 changes were off by 67% of their measured mean size, and 92% of the 1754 of a power of ten or more had the right sign. Within one oxidation state, the 2708 changes were off by 67% of their measured mean size, and 92% of the 1736 of a power of ten or more had the right sign. The check of ωB97M-V, whose marks were 2 powers of ten, 50% and 85%, was missed."], "members": [{"member": "n = 1", "note": "[In(H₂O)₆]³⁺ + H₂PO₄⁻ ⇌ [In(H₂PO₄)(H₂O)₅]²⁺ + H₂O.", "ωB97M-V": 1.9, "PBE0-D3(BJ)": 1.9, "r²SCAN-D4": 1.2, "CCSD(T)": 2.5}, {"member": "n = 2", "note": "[In(H₂PO₄)(H₂O)₅]²⁺ + H₂PO₄⁻ ⇌ [In(H₂PO₄)₂(H₂O)₄]⁺ + H₂O.", "ωB97M-V": 1.6, "PBE0-D3(BJ)": 1.8, "r²SCAN-D4": 1.3}, {"member": "n = 3", "note": "[In(H₂PO₄)₂(H₂O)₄]⁺ + H₂PO₄⁻ ⇌ [In(H₂PO₄)₃(H₂O)₃] + H₂O.", "ωB97M-V": 0.5, "PBE0-D3(BJ)": -0.4, "r²SCAN-D4": -1.2}], "agreement": {"margin": 0.5, "all methods": {"on_each_member's_sign": {"agree": 2, "disagree": 0, "too_close_to_tell": 1}, "on_each_pair's_order": {"agree": 2, "disagree": 0, "too_close_to_tell": 1}}, "PBE0-D3(BJ) against ωB97M-V": {"on_each_member's_sign": {"agree": 2, "disagree": 0, "too_close_to_tell": 1}, "on_each_pair's_order": {"agree": 2, "disagree": 0, "too_close_to_tell": 1}, "mean_difference": -0.233, "mean_absolute_difference_as_percent_of_the_mean_size": 27.5, "mean_absolute_difference_in_changes_between_members_as_percent_of_their_mean_size": 78.6}, "r²SCAN-D4 against ωB97M-V": {"on_each_member's_sign": {"agree": 2, "disagree": 0, "too_close_to_tell": 1}, "on_each_pair's_order": {"agree": 2, "disagree": 0, "too_close_to_tell": 1}, "mean_difference": -0.9, "mean_absolute_difference_as_percent_of_the_mean_size": 67.5, "mean_absolute_difference_in_changes_between_members_as_percent_of_their_mean_size": 100.0}}}, {"quantity": "log₁₀ K of binding, with no outer waters", "methods_and_checks": ["Single points in def2-TZVPD and SMD water, with any CCSD(T) in a local approximation (DLPNO) and near its basis limit, on B3LYP-D4's structures and vibrations of the lowest forms that a learned potential proposed, at 25 °C. Each species' form was chosen by ωB97M-V, allowing for outer waters, and so needn't be its lowest without them, or in another method. Against 553 binding constants that were measured, or follow from measured constants, ωB97M-V's values with no outer waters were 9.3 powers of ten off on average (185% of their mean size), with a mean error of +9.3. The other methods' average misses were: PBE0-D3(BJ) 10.0, r²SCAN-D4 10.1, LC-ωPBE-D3(BJ) 10.4, CCSD(T) 9.1 (on 188). Between like-charged cases that differ only in the ion or the ligand, the 2741 changes were off by 121% of their measured mean size, and 93% of the 1754 of a power of ten or more had the right sign. Within one oxidation state, the 2708 changes were off by 120% of their measured mean size, and 93% of the 1736 of a power of ten or more had the right sign. The check of ωB97M-V, whose marks were 2 powers of ten, 50% and 85%, was missed."], "members": [{"member": "n = 1", "note": "[In(H₂O)₆]³⁺ + H₂PO₄⁻ ⇌ [In(H₂PO₄)(H₂O)₅]²⁺ + H₂O.", "ωB97M-V": 9.4, "PBE0-D3(BJ)": 10.0, "r²SCAN-D4": 10.0, "LC-ωPBE-D3(BJ)": 9.5, "CCSD(T)": 10.0}, {"member": "n = 2", "note": "[In(H₂PO₄)(H₂O)₅]²⁺ + H₂PO₄⁻ ⇌ [In(H₂PO₄)₂(H₂O)₄]⁺ + H₂O.", "ωB97M-V": 8.0, "PBE0-D3(BJ)": 8.5, "r²SCAN-D4": 8.5, "LC-ωPBE-D3(BJ)": 8.1}, {"member": "n = 3", "note": "[In(H₂PO₄)₂(H₂O)₄]⁺ + H₂PO₄⁻ ⇌ [In(H₂PO₄)₃(H₂O)₃] + H₂O.", "ωB97M-V": 9.5, "PBE0-D3(BJ)": 10.1, "r²SCAN-D4": 10.2, "LC-ωPBE-D3(BJ)": 10.1}], "agreement": {"margin": 0.5, "all methods": {"on_each_member's_sign": {"agree": 3, "disagree": 0}, "on_each_pair's_order": {"agree": 2, "disagree": 0, "too_close_to_tell": 1}}, "PBE0-D3(BJ) against ωB97M-V": {"on_each_member's_sign": {"agree": 3, "disagree": 0}, "on_each_pair's_order": {"agree": 2, "disagree": 0, "too_close_to_tell": 1}, "mean_difference": 0.567, "mean_absolute_difference_as_percent_of_the_mean_size": 6.3, "mean_absolute_difference_in_changes_between_members_as_percent_of_their_mean_size": 6.7}, "r²SCAN-D4 against ωB97M-V": {"on_each_member's_sign": {"agree": 3, "disagree": 0}, "on_each_pair's_order": {"agree": 2, "disagree": 0, "too_close_to_tell": 1}, "mean_difference": 0.6, "mean_absolute_difference_as_percent_of_the_mean_size": 6.7, "mean_absolute_difference_in_changes_between_members_as_percent_of_their_mean_size": 13.3}, "LC-ωPBE-D3(BJ) against ωB97M-V": {"on_each_member's_sign": {"agree": 3, "disagree": 0}, "on_each_pair's_order": {"agree": 2, "disagree": 0, "too_close_to_tell": 1}, "mean_difference": 0.267, "mean_absolute_difference_as_percent_of_the_mean_size": 3.0, "mean_absolute_difference_in_changes_between_members_as_percent_of_their_mean_size": 33.3}}}, {"quantity": "the product's shortest bond from the centre to that ligand, in Å", "methods_and_checks": ["B3LYP-D4 in C-PCM water, with no outer waters. Each species' form was chosen by ωB97M-V, allowing for outer waters, and so needn't be its lowest without them, or in another method."], "members": [{"member": "n = 1", "note": "In [In(H₂PO₄)(H₂O)₅]²⁺.", "B3LYP-D4": 2.123}, {"member": "n = 2", "note": "In [In(H₂PO₄)₂(H₂O)₄]⁺.", "B3LYP-D4": 2.124}, {"member": "n = 3", "note": "In [In(H₂PO₄)₃(H₂O)₃].", "B3LYP-D4": 2.127}]}]}